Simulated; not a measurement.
{"material": "amorphous Si₉₂Ca₈ oxide", "nominal_atomic_percent": {"Ca": 2.74, "O": 65.75, "Si": 31.51}, "how_its_cells_were_made": "The learned potential PET-MAD-S 1.6 cooled 6 melts of about 100 atoms (starting temperature 4400 to 4500 K) at 96 to 99 K/ps, with its pressure corrected to DFT's, to 45% of their starting temperature, and then to 300 K in a few ps. VASP, in r²SCAN+rVV10 without spin, then relaxed each glass's atoms and volume at 0 K. Springs kept the hot anions from pairing. So fast a quench leaves more disorder than a real glass has, and the composition may really crystallise or unmix.", "cells": 6, "density": {"method": "The volume that VASP's r²SCAN+rVV10 gave after the learned potential's quench.", "known_error": "It was 4% from the measured density (root mean square) in 45 oxide glasses and dense films.", "g_per_cm3": 2.38}, "thermal_conductivity": {"method": "Calculated by the harmonic theory of Allen and Feldman, in r²SCAN+rVV10 without spin, by our plane-wave PAW DFT code. That relaxed each cell's atoms again at its volume, to 0.003 eV/Å, and found its force constants by perturbation theory, at 500 eV and Γ. They were interpolated to 4×4×4 wavevectors, with the long-ranged forces of the Born charges. A mode's diffusivity sums its couplings to the others by the heat flux, and we gave that sum's delta function a Gaussian's standard deviation of 1.4 to 1.5 meV, which is four spacings of the lower half of the modes. The modes have Bose–Einstein statistics, and the structure is frozen at every temperature. Anharmonicity, the long free paths of sound waves, any electrons' heat and a film's interfaces are left out.", "known_error": "It usually reads low, and it failed its check on films. For about 55 bulk oxide glasses at room temperature, it gave a median 0.8 of the measured value, and 0.65 to 1.1 for eight in ten. About a quarter of those were measured as diffusivities, which we multiplied by our own heat capacities. For 19 oxide and nitride films the median was 0.8 too, but that range was 0.5 to 1.6, and it predicted the changes between one laboratory's films no better than assuming none. In–Zn and In–Ga–Zn oxides read 0.45 to 0.75, and no oxide of Hf or Zr could be checked. Other temperatures are nearly unchecked, and the cold values can be much lower still, as Si₃N₄'s was at 100 K.", "numerical_tests": "In tests on three to fourteen oxide cells each, other k-points, a higher cutoff or HSE06 moved the value at 300 K by under 2%. Twice the atoms moved Al₂O₃'s by 2%, and SiO₂'s by −1 ± 8%. VASP's force constants, with our own sum, agreed within 3% in two cells.", "cautions": ["Some of these results are doubtful; see the notes after them."], "at_300_k_w_per_m_k": 0.981, "its_standard_error_over_the_cells": 0.02, "by_cell_at_300_k_w_per_m_k": {"1": 0.976, "2": 1.03, "3": 0.948, "4": 1.04, "5": 0.929, "6": 0.959}, "thermal_diffusivity_at_300_k_mm2_per_s": 0.562, "by_temperature_w_per_m_k": {"100 K": 0.485, "150 K": 0.677, "200 K": 0.811, "250 K": 0.908, "300 K": 0.981, "400 K": 1.08, "500 K": 1.14, "600 K": 1.18}, "notes_on_the_results": {"cautions": ["In cell 6, some interpolated modes away from Γ are imaginary, and are left out."]}}, "minimum_thermal_conductivity": {"method": "Cahill and Pohl's formula, for comparison, with the speeds of sound from Voigt's averages of VASP's r²SCAN+rVV10 elastic constants. For those a learned potential proposed how the ions follow a strain.", "known_error": "For about 75 oxides and nitrides, the value at 300 K was a median 1.0 times the measured one, and 0.7 to 1.6 for eight in ten. Such cells' Young's moduli average about a fifth under the measured ones, so the speeds are probably a tenth low.", "longitudinal_and_transverse_speeds_km_per_s": [6.09, 3.57], "at_300_k_w_per_m_k": 1.1, "at_high_temperature_w_per_m_k": 1.3}, "thermodynamics": {"method": "Our harmonic sums over the same r²SCAN+rVV10 modes of our DFT code, at constant volume.", "known_error": "They weren't checked against measurements. They leave out anharmonicity, expansion, the glass transition and the configurational entropy.", "heat_capacity_j_per_g_k": {"100 K": 0.266, "150 K": 0.415, "200 K": 0.541, "250 K": 0.645, "300 K": 0.733, "400 K": 0.867, "500 K": 0.959, "600 K": 1.02}, "vibrational_entropy_at_300_k_j_per_k_and_mole_of_atoms": 14.5, "zero_point_energy_mev_per_atom": 102.0}, "vibrations": {"method": "Our sums over the same harmonic r²SCAN+rVV10 modes and Allen–Feldman diffusivities of our DFT code, with the cells pooled. A participation ratio is 1 where all atoms share a mode's energy equally.", "known_error": "They weren't checked against measurements. In four cells of various glasses, VASP's wavenumbers agreed within about 5 cm⁻¹ (root mean square). So small a cell describes the lowest band poorly, and overstates a localised mode's participation ratio.", "columns": ["per cent of the modes", "their mean diffusivity in mm²/s", "per cent of the conductivity at 300 K", "their mean participation ratio at Γ", "per cent of the infrared intensity at Γ, by the Born charges of every cell"], "by_wavenumber_per_cm": {"0 to 100": [6.4, 0.957, 17.9, 0.41, 0.2], "100 to 200": [11.9, 0.804, 27.0, 0.46, 0.6], "200 to 300": [11.8, 0.67, 20.8, 0.48, 1.3], "300 to 400": [13.3, 0.485, 15.1, 0.49, 4.1], "400 to 500": [12.6, 0.335, 8.7, 0.47, 12.5], "500 to 600": [5.3, 0.3, 2.7, 0.43, 2.5], "600 to 700": [4.5, 0.437, 2.7, 0.39, 2.2], "700 to 800": [6.7, 0.335, 2.5, 0.3, 4.0], "800 to 900": [5.9, 0.162, 0.9, 0.23, 4.3], "900 to 1000": [3.1, 0.072, 0.1, 0.08, 13.2], "1000 to 1100": [8.9, 0.162, 0.7, 0.21, 40.3], "1100 to 1200": [7.3, 0.258, 0.7, 0.23, 12.2], "1200 to 1300": [2.5, 0.213, 0.2, 0.11, 2.6]}}, "dielectric_response": {"method": "Perturbation theory in r²SCAN+rVV10 by our DFT code, on a shifted 2×2×2 mesh, with the ions' part from the harmonic modes at Γ. One soft mode can dominate that part in a cell, so these are medians over every cell.", "known_error": "These weren't themselves checked against measurements. In 356 oxide cells both constants were a median 2% above those of a method in VASP, whose static constant erred by about 25% against measured oxides. That one was 1.6 to 1.8 times too high for five of nine films with much La or Zr, and only 0.4 to 0.6 of the four highest measured constants, those of Nb₂O₅, SrTa₂O₆, LaLuO₃ and a bismuth borate.", "electronic_dielectric_constant": 2.26, "static_dielectric_constant": 4.77, "mean_born_charges_e": {"Ca": 2.31, "O": -1.65, "Si": 3.24}}, "run_times": ["r²SCAN+rVV10 relaxation, perturbation theory with a field and Allen–Feldman sums in our DFT code, 6 runs (99 to 102 atoms): 390 to 498 s each on 16 vCPUs (AMD EPYC)."]}